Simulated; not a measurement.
{"material": "amorphous Zr₅₇Al₂₇Y₁₆ oxynitride with 10% N", "nominal_atomic_percent": {"Al": 10.0, "N": 6.3, "O": 56.67, "Y": 5.93, "Zr": 21.11}, "how_its_cells_were_made": "The learned potential PET-MAD-S 1.6 cooled 6 melts of about 101 atoms (starting temperature 3300 to 4100 K) at 72 to 91 K/ps, with its pressure corrected to DFT's, to 45% of their starting temperature, and then to 300 K in a few ps. VASP, in r²SCAN+rVV10 without spin, then relaxed each glass's atoms and volume at 0 K. Springs kept the hot anions from pairing. So fast a quench leaves more disorder than a real glass has, and the composition may really crystallise or unmix.", "cell": "Number 1 of 6. One cell's values scatter about the glass's.", "atoms_in_the_cell": {"Al": 10, "N": 6, "O": 57, "Y": 6, "Zr": 21}, "structure": {"method": "A learned potential's quench, last relaxed in r²SCAN+rVV10 by our DFT code.", "cubic_cell_side_angstrom": 10.713, "positions_angstrom": {"Al": [[0.05, 4.45, 1.29], [1.64, 7.37, 1.57], [0.92, 7.44, 4.35], [0.83, 5.34, 6.42], [0.0, 1.58, 3.14], [5.8, 6.02, 3.38], [0.19, 9.51, 1.79], [9.82, 2.7, 5.58], [8.49, 8.42, 7.92], [2.47, 4.94, 3.64]], "N": [[5.03, 7.99, 6.79], [2.19, 4.56, 5.46], [9.97, 4.31, 10.2], [10.1, 2.66, 1.83], [4.31, 5.04, 3.93], [2.21, 2.43, 7.71]], "O": [[5.1, 7.63, 4.0], [0.06, 7.98, 2.68], [10.53, 6.38, 5.37], [7.46, 0.74, 10.6], [4.5, 2.59, 5.83], [7.69, 7.34, 6.72], [4.8, 7.28, 9.43], [1.08, 5.39, 8.27], [4.99, 0.0, 2.36], [10.27, 3.99, 6.73], [3.2, 1.0, 0.79], [0.65, 10.03, 7.13], [3.97, 5.42, 7.8], [7.05, 1.74, 2.64], [0.57, 2.15, 4.72], [2.89, 0.14, 5.06], [6.23, 10.67, 7.98], [7.44, 3.57, 0.54], [5.45, 9.74, 10.6], [10.04, 7.72, 8.34], [7.36, 6.54, 4.21], [3.26, 10.29, 8.11], [9.3, 1.27, 6.4], [0.8, 9.15, 4.83], [4.65, 1.91, 9.59], [3.69, 4.63, 0.06], [8.33, 5.59, 8.43], [6.55, 4.45, 2.81], [2.35, 7.37, 5.69], [8.59, 8.95, 4.23], [7.04, 8.94, 1.93], [7.13, 2.65, 7.89], [4.94, 2.9, 1.49], [0.79, 8.65, 0.34], [9.1, 9.97, 9.2], [8.61, 3.53, 4.63], [1.91, 6.53, 3.19], [0.82, 6.03, 0.55], [0.91, 0.37, 9.82], [6.39, 10.3, 4.71], [7.08, 8.24, 8.99], [2.13, 7.97, 8.6], [8.39, 9.72, 6.76], [1.61, 4.13, 2.27], [6.1, 4.74, 9.4], [3.15, 7.21, 0.63], [0.94, 0.31, 2.37], [9.4, 5.23, 2.22], [1.59, 2.84, 10.33], [9.35, 0.68, 3.85], [6.09, 5.17, 6.45], [3.13, 2.26, 3.33], [2.63, 8.99, 2.38], [8.74, 7.45, 0.27], [9.46, 2.16, 8.9], [5.88, 6.49, 1.61], [9.28, 10.1, 1.35]], "Y": [[8.66, 7.3, 2.53], [9.83, 1.21, 0.14], [8.4, 5.45, 5.89], [4.71, 8.39, 1.65], [5.27, 2.87, 3.79], [5.0, 3.33, 7.82]], "Zr": [[9.85, 10.14, 5.44], [3.02, 0.14, 2.94], [7.54, 10.55, 3.16], [8.33, 3.48, 2.56], [7.67, 9.31, 10.7], [5.52, 1.06, 0.6], [5.02, 9.24, 8.51], [10.01, 6.34, 9.87], [2.37, 9.34, 6.31], [0.52, 3.43, 8.68], [2.72, 1.18, 9.29], [5.67, 4.7, 0.72], [2.52, 2.43, 5.66], [0.62, 9.23, 9.06], [8.05, 0.78, 7.96], [6.54, 8.38, 5.27], [2.98, 6.35, 9.52], [6.17, 6.42, 8.09], [2.9, 3.04, 1.17], [3.99, 6.07, 5.79], [8.07, 3.8, 9.34]]}}, "density": {"method": "The volume that VASP's r²SCAN+rVV10 gave after the learned potential's quench.", "known_error": "It was 4% from the measured density (root mean square) in 45 oxide glasses and dense films.", "g_per_cm3": 5.02}, "thermal_conductivity": {"method": "Calculated by the harmonic theory of Allen and Feldman, in r²SCAN+rVV10 without spin, by our plane-wave PAW DFT code. That relaxed the cell's atoms again at its volume, to 0.003 eV/Å, and found its force constants by perturbation theory, at 500 eV and Γ. They were interpolated to 4×4×4 wavevectors, with the long-ranged forces of the Born charges. A mode's diffusivity sums its couplings to the others by the heat flux, and we gave that sum's delta function a Gaussian's standard deviation of 1.2 meV, which is four spacings of the lower half of the modes. The modes have Bose–Einstein statistics, and the structure is frozen at every temperature. Anharmonicity, the long free paths of sound waves, any electrons' heat and a film's interfaces are left out.", "known_error": "It usually reads low, and it failed its check on films. For about 55 bulk oxide glasses at room temperature, it gave a median 0.8 of the measured value, and 0.65 to 1.1 for eight in ten. About a quarter of those were measured as diffusivities, which we multiplied by our own heat capacities. For 19 oxide and nitride films the median was 0.8 too, but that range was 0.5 to 1.6, and it predicted the changes between one laboratory's films no better than assuming none. In–Zn and In–Ga–Zn oxides read 0.45 to 0.75, and no oxide of Hf or Zr could be checked. Other temperatures are nearly unchecked, and the cold values can be much lower still, as Si₃N₄'s was at 100 K.", "at_300_k_w_per_m_k": 0.992, "along_x_y_and_z_at_300_k_w_per_m_k": [0.929, 1.05, 0.998], "by_temperature_w_per_m_k": {"100 K": 0.464, "150 K": 0.667, "200 K": 0.813, "250 K": 0.918, "300 K": 0.992, "400 K": 1.08, "500 K": 1.14, "600 K": 1.17}}, "dielectric_response": {"method": "Perturbation theory in r²SCAN+rVV10 by our DFT code, on a shifted 2×2×2 mesh, with the ions' part from the harmonic modes at Γ. One soft mode can dominate that part in a cell.", "known_error": "These weren't themselves checked against measurements. In 356 oxide cells both constants were a median 2% above those of a method in VASP, whose static constant erred by about 25% against measured oxides. That one was 1.6 to 1.8 times too high for five of nine films with much La or Zr, and only 0.4 to 0.6 of the four highest measured constants, those of Nb₂O₅, SrTa₂O₆, LaLuO₃ and a bismuth borate.", "electronic_dielectric_constant": 4.43, "static_dielectric_constant": 20.1, "mean_born_charges_e": {"Al": 2.95, "N": -2.97, "O": -2.43, "Y": 3.91, "Zr": 4.93}}, "run_times": ["r²SCAN+rVV10 relaxation, perturbation theory with a field and Allen–Feldman sums in our DFT code (100 atoms): 475 s on 16 vCPUs (AMD EPYC)."]}